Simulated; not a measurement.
{"formula": "Hf4InSnB2", "space_group": "P-6m2", "property": "plasma frequency and Fermi velocity", "method": {"name": "r²SCAN", "program": "The DFT code and BoltzTraP2 26.3.1", "known_error": "In our tests on 28 metals, its plasma frequencies missed the measured ones by 13% in the median and were mostly too high, most of all in the magnets Fe and FeSn, at 1.7 and 2.6 times the measured."}, "notes": ["BoltzTraP2 interpolated the bands from 120 irreducible k-points. The sums over the Fermi surface are at 300 K, without spin–orbit coupling. The plasma frequency is Drude's, unscreened. All electrons are taken to have one mean free path λ, which isn't calculated. Correlations that make electrons heavier are left out."], "structure": {"cell": {"a": 3.423, "c": 14.832}, "sites": [["Hf", "2g", 0, 0, 0.3386], ["Hf", "2h", "1/3", "2/3", 0.1687], ["In", "1a", 0, 0, 0], ["Sn", "1d", "1/3", "2/3", 0.5], ["B", "2i", "2/3", "1/3", 0.2537]], "relaxed_in": "r²SCAN", "starting_structure": "a calculated one from the Open Quantum Materials Database"}, "values": {"plasma_frequency_eV": 4.14, "rms_fermi_velocity_1e5_m_per_s": 5.59, "resistivity_times_mean_free_path_1e-16_ohm_m2": 17.1, "lowest_plasma_frequency_eV": 1.53, "highest_plasma_frequency_eV": 4.95, "resistivity_times_mean_free_path_along_best_axis_1e-16_ohm_m2": 12.2, "resistivity_times_mean_free_path_along_worst_axis_1e-16_ohm_m2": 85.3}, "ground_state": {"method": "r²SCAN", "program": "dft", "energy_above_hull_meV_per_atom": 69, "magnetic_order": "none"}, "notes_on_the_results": {"notes": ["The plasma frequency is 4.95 eV in the ab plane and 1.53 along c, with a root mean square of 4.14. On their own k-mesh, these sums have 0.39 states per eV and atom at the Fermi level.", "The resistivity times λ is 12.2 × 10⁻¹⁶ Ω m² in the ab plane and 85.3 along c, with a harmonic mean of 17.1."]}, "run_times": {"this_property": ["r²SCAN single point with band energies, 2 runs (8 atoms, 432 k-points): 29 s (bands at 72 k-points) and 38 s (bands at 120 k-points) on 4 vCPUs (AMD EPYC).", "r²SCAN single point with band energies (8 atoms, 432 k-points, bands at 320 k-points): 23 s on 16 vCPUs (AMD EPYC).", "BoltzTraP2, band interpolation and Boltzmann transport, 2 runs (8 atoms, 6 bands): 5 s (72 irreducible k-points) and 5 s (120 irreducible k-points) on 4 vCPUs (AMD EPYC).", "Together these used 11 vCPU-minutes."]}}